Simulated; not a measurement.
{"formula": "K3Pb4Cl12", "space_group": "Im-3", "property": "relaxed structure and formation energy", "method": {"name": "r²SCAN+rVV10", "program": "dft"}, "notes": ["A learned potential took the relaxation's first steps, and DFT finished it. No distortion of lower symmetry was looked for, except any that an order of spins or orbitals brings, so the crystal may be unstable against one.", "The values with spin–orbit coupling rest on a further run, with no atom moved. All the others leave it out. In our tests on four compounds of Pb, formation energies lay 0.12 eV per atom below measured enthalpies on average without the coupling, and 0.03 below with it.", "The hull is built from a list of measured and predicted phases of these elements, in the same method. Most of those were relaxed by a learned potential and then loosely by DFT, which in a few left the potential's cell as it was.", "Without spin–orbit coupling, which lowers free atoms of Tl, Pb, Bi and Po, the cohesive energy is too high.", "The states at the Fermi level are averaged over about 0.1 eV.", "The formation energy is relative to bcc K, fcc Pb and Cl₂ molecules.", "Our list of phases has no other structure of this formula, so none was compared."], "caution": "Some of these results are doubtful; see the notes after them.", "values": {"formation_energy_eV_per_atom": -1.597, "energy_above_hull_meV_per_atom": 86, "cohesive_energy_eV_per_atom": 3.22, "band_gap_eV": 0.0, "states_at_fermi_level_per_eV_per_atom": 0.21, "unenhanced_sommerfeld_coefficient_mJ_per_K2_per_mol_of_atoms": 0.49, "density_g_per_cm3": 3.57, "volume_Å3_per_atom": 33.58, "magnetic_order": "none", "formation_energy_with_spin_orbit_eV_per_atom": -1.534, "band_gap_with_spin_orbit_eV": 0.0, "states_at_fermi_level_with_spin_orbit_per_eV_per_atom": 0.21, "dimensions_of_bonding": 3, "is_polar": false, "nearest_neighbours_Å": {"Pb–Cl": 2.8, "K–Cl": 3.13}, "neighbours": {"K": "8 Cl (4 at 3.13 and 4 at 3.80 Å) [4 more Cl at 4.54 Å]", "Pb": "6 Cl at 2.80 Å [PbCl₆ octahedron, angles 85 to 95°]", "Cl": "2 Pb at 2.80 Å (150° apart) and 2 K at 3.13 and 3.80 Å"}, "lowest_mixture_of_other_formulas": [{"formula": "KPb2Cl5", "space_group": "P2_1/c", "share_of_atoms": 0.716, "formation_energy_eV_per_atom": -1.688, "structure_is_from": "the Materials Project"}, {"formula": "K2PbCl6", "space_group": "P2_1/c", "share_of_atoms": 0.237, "formation_energy_eV_per_atom": -1.598, "structure_is_from": "the Materials Project"}, {"formula": "K3PbCl5", "space_group": "Pnma", "share_of_atoms": 0.047, "formation_energy_eV_per_atom": -2.026, "structure_is_by_analogy": true}], "energy_above_that_mixture_meV_per_atom": 86}, "structure": {"cell": {"a": 10.847}, "sites": [["K", "6b", 0, 0.5, 0.5], ["Pb", "8c", 0.25, 0.25, 0.25], ["Cl", "24g", 0, 0.2106, 0.3028]], "relaxed_in": "r²SCAN+rVV10", "before_relaxation": {"source": "a calculated one from the Alexandria database", "space_group": "Im-3", "cell": {"a": 11.016}, "sites": [["K", "6b", 0, 0.5, 0.5], ["Pb", "8c", 0.25, 0.25, 0.25], ["Cl", "24g", 0, 0.2102, 0.302]]}}, "notes_on_the_results": {"notes": ["Through its 6 Cl, Pb shares corners with 6 Pb (Pb–Cl–Pb 150°). That count leaves out K.", "The relaxed crystal is itself among the listed phases, one from Alexandria.", "No moments survive from a start with parallel spins.", "In our runs, under 1% of the halogen-rich crystals that began from a measured structure were metals without moments. So the real crystal may distort, split its valences or take moments, and have a gap, though HSE06 seldom opened one in such a metal's own structure."], "on_the_method": {"known_error": "On compounds with a large volume per atom in our tests, it missed measured formation enthalpies by 0.06 eV per atom and volumes by 1.7% on average. Its competing phases and elements may have used any of our builds. Put on one zero, their energies agreed within 0.13 meV per atom in nine of ten, but about one magnetic run in fifty ended in another state."}}, "run_times": {"relaxation_and_ground_state": ["The learned potential PET-MAD, first guess at the structure, which DFT may not use (19 atoms): 12 s on 4 vCPUs (AMD EPYC).", "r²SCAN+rVV10 single point, 2 runs (19 atoms): 14 s (3×3×3 k-mesh, spin-polarised) and 22 s (4×4×4 k-mesh, light settings) on 4 vCPUs.", "r²SCAN+rVV10 single point, 2 runs (19 atoms): 7 s (6×6×6 k-mesh) and 22 s (4×4×4 k-mesh, spin-polarised, light settings) on 16 vCPUs (Intel Xeon).", "r²SCAN+rVV10 relaxation (19 atoms, 4×4×4 k-mesh, 4 steps): 15 s on 16 vCPUs (Intel Xeon).", "r²SCAN+rVV10 single point with band energies (19 atoms, 5×5×5 k-mesh, bands at 38 k-points): 26 s on 16 vCPUs (Intel Xeon).", "r²SCAN+rVV10 single point with density of states (19 atoms, 3×3×3 k-mesh, 6×6×6 k-mesh for the density of states): 22 s on 16 vCPUs (Intel Xeon).", "r²SCAN+rVV10+SOC single point with density of states (19 atoms, 3×3×3 k-mesh, 6×6×6 k-mesh for the density of states): 23 s on 16 vCPUs (Intel Xeon).", "Together these used 34 vCPU-minutes."]}}